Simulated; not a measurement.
{"formula": "NbMnGe", "space_group": "Pnma", "property": "magnetic ground state among collinear orders", "method": {"name": "r²SCAN", "program": "dft", "known_error": "On metals of V to Ni other than oxides and halides in our tests, it told rightly whether a magnet has a net moment or is an antiferromagnet in 82 of 96, made strong magnets' net moments 14% too large on average, and gave moments to 13 of 22 that have no magnetic order. Its competing phases and elements may have used any of our builds. Put on one zero, their energies agreed within 0.13 meV per atom in nine of ten, but about one magnetic run in fifty ended in another state."}, "notes": ["The moments are spins alone, and a site's is that within a sphere whose radius is about 0.4 of its atom's shortest bond.", "The polarisation is averaged over about 0.1 eV.", "Moments that are too large can reverse the polarisation's sign, as they do in iron.", "In our tests r²SCAN made most magnetic metals' net moments too large, a few by over half. A weak moment can be several times too large, and even a large one may not be real."], "caution": "Some of these results are doubtful; see the notes after them.", "values": {"magnetic_order": "ferromagnetic", "kind_of_order_is_decided_in_this_method": false, "net_moment_μB_per_formula_unit": 2.33, "magnetisation_T": 0.6, "site_moments_μB": {"Nb": -0.33, "Mn": 2.79, "Ge": -0.05}, "spin_polarisation_at_fermi_level_percent": 11, "list_of_orders": [{"order": "parallel spins", "energy_meV_per_magnetic_atom": 0}, {"order": "spins opposed in all of the Mn–Mn pairs at 2.71 Å and all at 4.33 Å", "energy_meV_per_magnetic_atom": 27}, {"order": "spins opposed in none of the Mn–Mn pairs at 2.71 Å and all at 4.33 Å", "energy_meV_per_magnetic_atom": 35}, {"order": "spins opposed in all of the Mn–Mn pairs at 2.71 Å and half at 4.33 Å", "energy_meV_per_magnetic_atom": 36}]}, "structure": {"cell": {"a": 6.456, "b": 3.63, "c": 7.712}, "sites": [["Nb", "4c", 0.0412, 0.25, 0.1773], ["Mn", "4c", 0.1368, 0.25, 0.5631], ["Ge", "4c", 0.2559, 0.25, 0.8715]], "relaxed_in": "r²SCAN", "starting_structure": "a calculated one from the Open Quantum Materials Database"}, "ground_state": {"method": "r²SCAN", "program": "dft", "energy_above_hull_meV_per_atom": 16}, "notes_on_the_results": {"notes": ["By their coarse meshes of k-points, the list's energies can be several meV off.", "The crystal lies 16 meV per atom above another structure of this formula, in space group P-62m.", "The magnetic order is undecided, since the lowest states are too close to rank with confidence. One of them has opposed spins and no net moment, and the values are for another. The opposed moments on Nb are too small to count in the order's name, and over 0.5 μB they would make it ferrimagnetic.", "This is the lowest state found from 14 collinear starts. The list's distances and energies, per Mn, are from rougher runs with fewer k-points, on the structure relaxed from parallel spins. With the two compared states relaxed and with the full k-points, the best other state lies 0.7 meV per Mn higher. The list leaves out further states, from +47 up."]}}